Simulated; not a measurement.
{"formula": "SiC", "space_group": "F-43m", "property": "band gap", "method": {"name": "HSE06, without phonons or spin–orbit coupling, but for the values that name the coupling", "program": "dft", "known_error": "In our tests on 150 semiconductors to which it gave 1 to 4 eV, HSE06 missed the measured gap by 0.3 eV on average, and was up to about 1 eV too narrow in ionic ones."}, "caution": "The crystal's structure or ground state is in some doubt; see the notes after the results.", "structure": {"cell": {"a": 4.356}, "sites": [["Si", "4a", 0, 0, 0], ["C", "4c", 0.25, 0.25, 0.25]], "relaxed_in": "r²SCAN", "starting_structure": "a measured one from the Crystallography Open Database"}, "values": {"band_gap_eV": 2.23, "gap_type": "indirect", "valence_top_at": "Γ", "conduction_bottom_at": "X", "least_direct_gap_eV": 5.72, "least_direct_gap_at": "X", "band_gap_with_spin_orbit_eV": 2.23}, "measured": ["The measured band gap is 2.42 eV, at 2 K, taken here to be of the form with space group F-43m (quoted by Camargo-Martínez and Baquero, arXiv:1206.3780, 2012).", "A measured gap includes the effects of vibrations and of spin–orbit coupling, which usually narrow it, and an optical one is lower again by the exciton's binding. Where the gap is indirect, a value that isn't said to be direct or indirect may be the lowest direct gap.", "Measured: band gap 2.23 eV (3C, 300 K).", "Measured: band gap 2.36 eV (3C, 298 K).", "Measured: band gap 2.2 eV (3C, 298 K).", "Measured: smallest direct gap 6.0 eV (3C, 298 K).", "Measured: smallest direct gap 6.0 eV (cubic, 300 K)."], "ground_state": {"method": "r²SCAN", "program": "dft", "energy_above_hull_meV_per_atom": 0, "band_gap_eV": 1.71, "magnetic_order": "none"}, "notes_on_the_results": {"notes": ["Spin–orbit coupling doesn't change the gap in r²SCAN on this structure, and so is taken not to change HSE06's.", "The remaining notes are on the crystal's structure and ground state.", "One structure of this formula that might lie lower, SiC (space group R3m, with 98 atoms in its primitive cell), went uncalculated, so the energy above the hull may be too low."]}, "run_times": {"this_property": ["HSE06 single point with band energies (2 atoms, 432 k-points, bands at 1 k-point): 9 s on 16 vCPUs (Intel Xeon).", "r²SCAN+SOC single point with band energies (2 atoms, 432 k-points, with a search for the band edges): 6 s on 4 vCPUs (Intel Xeon).", "Together these used 2.8 vCPU-minutes.", "Of these, the runs added for a study of the band edges with spin–orbit coupling used 24 vCPU-seconds."]}}